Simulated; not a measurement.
{"formula": "InV2O6", "space_group": "C2", "property": "electric field gradients and quadrupole couplings", "method": {"name": "r²SCAN+U (U = 1 eV on V)", "program": "dft", "known_error": "In our tests on 74 crystals, none a known magnet or with a U, 83 quadrupole couplings lay typically 10% from the measured ones, but small ones can be far off, and in four salts with nearly degenerate d orbitals Fe's Mössbauer splittings were mostly 1.6 to 3 times too large."}, "notes": ["The gradients are for atoms at rest. Vzz is the tensor's principal value of largest size. A coupling is the size of eQVzz/h, for the isotope's tabulated quadrupole moment Q (Stone, IAEA, INDC(NDS)-0833, 2021). A site's number counts its element's sites in the structure's order.", "Spin–orbit coupling is left out, which can move the gradients at and beside In. In our tests it moved some heavy elements' by next to nothing, and Bi's in Bi₂Se₃ by over half.", "The gradients are those of the magnetic state, whose order, uneven filling of the orbitals or slight distortion can give a site a gradient or an asymmetry that the structure's symmetry forbids. Where it makes a site's atoms differ, the largest is given. An NQR line leaves out the hyperfine field of that order, which would split it.", "The remaining notes are on the crystal's structure and ground state.", "r²SCAN+U can choose the wrong magnetic order, or give one to a crystal that really has none.", "A U can give moments to a compound with one d electron that really has none, as it does the metal SrVO₃, and VO₂, whose ions really pair.", "With a U, an order of the d orbitals can distort a crystal far more than it really does."], "caution": "Some of these results are doubtful; see the notes after them.", "structure": {"cell": {"a": 4.894, "b": 8.614, "c": 4.609, "beta": 91.53}, "sites": [["In", "2a", 0, 0, 0], ["V", "2b", 0, 0.3445, 0.5], ["V", "2b", 0, 0.6643, 0.5], ["O", "4c", 0.1394, 0.4908, 0.2685], ["O", "4c", 0.1798, 0.1744, 0.2826], ["O", "4c", 0.1848, 0.8215, 0.2751]], "relaxed_in": "r²SCAN+U (U = 1 eV on V)", "starting_structure": "a calculated one from the Alexandria database"}, "values": {"sites": {"In": {"Vzz_1e21_V_per_m2": 2.87, "asymmetry": 0.77, "Vzz_axis": "at 81° to its shortest bond (to O)", "isotope": "115In", "quadrupole_coupling_size_MHz": 53.6, "highest_NQR_line_MHz": 8.49}, "V1": {"Vzz_1e21_V_per_m2": -4.22, "asymmetry": 0.05, "isotope": "51V", "quadrupole_coupling_size_MHz": 5.31, "highest_NQR_line_MHz": 1.14}, "V2": {"Vzz_1e21_V_per_m2": -1.51, "asymmetry": 0.92, "isotope": "51V", "quadrupole_coupling_size_MHz": 1.9, "highest_NQR_line_MHz": 0.37}, "O1": {"Vzz_1e21_V_per_m2": -3.96, "asymmetry": 0.73, "isotope": "17O", "quadrupole_coupling_size_MHz": 2.45, "highest_NQR_line_MHz": 0.679}, "O2": {"Vzz_1e21_V_per_m2": 4.44, "asymmetry": 0.42, "isotope": "17O", "quadrupole_coupling_size_MHz": 2.75, "highest_NQR_line_MHz": 0.798}, "O3": {"Vzz_1e21_V_per_m2": 4.7, "asymmetry": 0.87, "isotope": "17O", "quadrupole_coupling_size_MHz": 2.91, "highest_NQR_line_MHz": 0.786}}}, "ground_state": {"method": "r²SCAN+U", "program": "dft", "energy_above_hull_meV_per_atom": 57, "magnetic_order": "ferromagnetic"}, "notes_on_the_results": {"notes": ["By Löwdin's projections, In's p orbital along the axis of Vzz holds 0.37 electrons, and the two across it 0.38 each on average. These counts move charge from anions to cations, so they compare only between sites with like neighbours, and to about 0.03 electron. In our tests an imbalance of under 0.2 electron followed the gradient poorly.", "Where the asymmetry is near 1, Vzz's sign and axis say little.", "The remaining notes are on the crystal's structure and ground state.", "The crystal's relaxation began in space group P-31m with 9 atoms in the primitive cell, and didn't keep that symmetry.", "The electrons with a U may settle in several states, and this is the lowest that a search found in this cell."]}, "run_times": {"this_property": ["r²SCAN+U single point with electric field gradients (9 atoms, 8×8×8 k-mesh, spin-polarised): 26 s on 16 vCPUs (AMD EPYC).", "r²SCAN+U single point (9 atoms, 8×8×8 k-mesh, spin-polarised): 35 s on 16 vCPUs (AMD EPYC).", "Together these used 16 vCPU-minutes."]}}